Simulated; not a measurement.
{"formula": "AgAlSeS", "space_group": "Cc", "property": "point defect", "of": {"defect": "Sr on Ag's site"}, "method": {"name": "HSE06 supercell at one k-point, with the atoms held where r²SCAN left them after a search in PBEsol, and corrected for its size", "program": "VASP 6.6.1, with our DFT code for the band gap and the permittivities, and pydefect 0.10.1 for the correction", "known_error": "Twenty donors' levels were 0.13 eV from measured ones on average, but the eight deeper than 0.1 eV were 0.3 off and the worst 1.2."}, "notes": ["Charges from +1 to −1 were calculated, in a supercell of 48 atoms whose images lie 10.7 Å apart. There, at one mean-value k-point, away from Γ, VASP relaxed twelve defect structures with PBEsol, and then, with r²SCAN, the best at each charge that the defect held. A relaxation stops, often at its first step in the second functional, once it is predicted to gain under 4 meV more in the first or 8 meV in the second, and that gain is counted. One that runs out of steps may have up to 50 meV left. The size correction (after Kumagai and Oba) uses a static permittivity of 7.8 to 8.3 by axis.", "Only the nearest neighbours are listed, so longer bonds may be left out.", "The remaining notes are on the crystal's structure and ground state.", "r²SCAN puts Cu's and Ag's filled d levels too high, so such a compound's gap is typically 0.6 to 1.1 eV too narrow, and can close."], "caution": "Some of these results are doubtful; see the notes after them.", "values": {"host_band_gap_eV": 2.68, "stable_charges": [1, 0], "transition_levels": [{"charges": "+1/0", "above_valence_band_eV": 2.64, "below_conduction_band_eV": 0.04, "kind": "shallow donor"}]}, "structure": {"cell": {"a": 8.291, "b": 8.303, "c": 6.677, "beta": 127.36}, "sites": [["Ag", "4a", 0, 0.1414, 0], ["Al", "4a", 0.016, 0.3799, 0.5011], ["Se", "4a", 0.1545, 0.1399, 0.747], ["S", "4a", 0.1173, 0.4013, 0.2543]], "relaxed_in": "r²SCAN", "starting_structure": "a calculated one, made by putting other elements into a structure from the Materials Project or the Crystallography Open Database and relaxing it with the learned potential PET-OMat"}, "ground_state": {"method": "r²SCAN", "program": "our DFT code", "energy_above_hull_meV_per_atom": 4, "magnetic_order": "none"}, "notes_on_the_results": {"notes": ["VASP then ran HSE06 on three of the defect's structures and on the perfect cell, with the atoms held. Those are the states that were stable in r²SCAN or might become so, and the hybrid hasn't tested any other charge. The valence-band top is the perfect cell's highest level, moved by r²SCAN's step from its k-point to the true top, and the gap of 2.7 eV is HSE06's by our DFT code.", "As the Fermi level rises through the gap, the defect's charge goes from +1 to 0. (+1/0) is shallow: no deeper state of its electron was found, and a hydrogen-like model with a calculated band mass of 0.21 free-electron masses binds it by roughly 0.043 eV. No negative state was found to be stable in the gap (though the crossing (+1/−1) lies only 0.28 eV inside the conduction band).", "Counting from the valence-band top, the study from r²SCAN's energies, in the same gap, has (+1/0) shallow, about 0.043 eV from the conduction-band bottom by a hydrogen-like model.", "At a charge of +1, it has 2 S at 2.81 to 2.85 Å and 2 Se at 2.93 to 3.00 Å, where Ag had 2 S at 2.55 Å and 2 Se at 2.68 Å, and lies 0.3 Å off the site.", "In HSE06 some of the charge is in a band at a charge of 0, so that state is left out.", "At a charge of −1 the extra electrons spread widely from each of the search's usual starting structures that settled in PBEsol, whose conduction band lies too low. So four distorted starting structures were relaxed again at a k-point where that band lies 0.66 eV higher. The lowest structure that kept those electrons localised was relaxed in r²SCAN at the usual k-point, and kept them there too.", "These further numbers aren't settled. A state at a charge of 0 isn't counted, since some of the charge is in a band. If it is counted, then by HSE06's own states, at +1, 0 and −1, (+1/0) lies 0.61 eV inside the conduction band. The energy of so spread an electron depends on the cell. At its one k-point, the perfect crystal's lowest empty level lies 0.97 eV above the conduction-band bottom, and the electron gains up to 0.12 eV by exchange with itself.", "A shallow level's depth isn't the hybrid's own, since the model takes its mass and permittivity from the study in r²SCAN. HSE06 often makes so wide a gap too narrow, by a few tenths of an eV or, in the widest, by over 2 eV, so levels may lie further from one edge or both than is given, and one just inside the true gap may be missed."]}, "run_times": {"this_property": ["Our DFT code, r²SCAN single point (8 atoms, 60 k-points): 10 s on 4 vCPUs (AMD EPYC).", "Our DFT code, HSE06 single point with band energies (8 atoms, 60 k-points, bands at 3 k-points): 54 s on 16 vCPUs (AMD EPYC).", "Our DFT code, r²SCAN single point with band energies (8 atoms, 5×5×5 k-mesh, bands at 4 k-points): 14 s on 4 vCPUs (AMD EPYC).", "Our DFT code, r²SCAN DFPT Γ-point phonons, permittivity and Born charges with their ground state (8 atoms, 80 k-points, further k-points of its own for the field's response): 42 s on 16 vCPUs (AMD EPYC).", "pydefect, finite-size charge corrections, 13 runs: 2 to 4 s each on 4 vCPUs (AMD EPYC), summing to 44 s.", "Its runs, timed or not, include those on the perfect crystal, and the semilocal search for the defect's structures."]}}